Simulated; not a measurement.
{"formula": "Sr2NF", "space_group": "Fd-3m", "property": "point defect", "of": {"defect": "O on F's site"}, "method": {"name": "HSE06 supercell at one k-point, with the atoms held where r²SCAN left them after a search in PBEsol, and corrected for its size", "program": "VASP 6.6.1, with our DFT code for the band gap and the permittivities, and pydefect 0.10.1 for the correction", "known_error": "Only two deep acceptors' levels were checked, which were 0.06 and 0.13 eV deeper than measured; it binds localised holes less deeply than our study in r²SCAN, by up to 2 eV in the widest gaps."}, "notes": ["Charges from +1 to −1 were calculated, in a supercell of 64 atoms whose images lie 10.6 Å apart. There, at one mean-value k-point, away from Γ, VASP relaxed six defect structures with PBEsol, and then, with r²SCAN, the best at each charge that the defect held. A relaxation stops, often at its first step in the second functional, once it is predicted to gain under 4 meV more in the first or 8 meV in the second, and that gain is counted. One that runs out of steps may have up to 50 meV left. The size correction (after Kumagai and Oba) uses a static permittivity of 21.", "Only the nearest neighbours are listed, so longer bonds may be left out.", "The remaining notes are on the crystal's structure and ground state.", "The gap in r²SCAN is typically 20 to 30% too narrow, by our tests."], "caution": "Some of these results are doubtful; see the notes after them.", "values": {"host_band_gap_eV": 2.45, "stable_charges": [0, -1], "further_charges_may_be_stable": true, "transition_levels": [{"charges": "0/-1", "above_valence_band_eV": 0.6, "below_conduction_band_eV": 1.85}]}, "structure": {"origin_choice": 2, "cell": {"a": 10.644}, "sites": [["Sr", "32e", 0.2411, 0.2411, 0.2411], ["N", "16c", 0, 0, 0], ["F", "16d", 0.5, 0.5, 0.5]], "relaxed_in": "r²SCAN", "starting_structure": "a calculated one from the Open Quantum Materials Database"}, "ground_state": {"method": "r²SCAN", "program": "our DFT code", "energy_above_hull_meV_per_atom": 0, "magnetic_order": "none"}, "notes_on_the_results": {"notes": ["VASP then ran HSE06 on two of the defect's structures and on the perfect cell, with the atoms held. Those are the states that were stable in r²SCAN or might become so, and the hybrid hasn't tested any other charge. The valence-band top is the perfect cell's highest level, moved by r²SCAN's step from its k-point to the true top, and the gap of 2.4 eV is HSE06's by our DFT code.", "As the Fermi level rises through the gap, the defect's charge goes from 0 to −1. (0/−1) lies 0.60 eV above the valence-band top and 1.85 eV below the conduction-band bottom. No positive state was found to be stable in the gap (but no starting structure put a second hole into the first one's distortion).", "Counting from the valence-band top, the study from r²SCAN's energies, in the same gap, has (0/−1) at 0.76 eV. That study's energy at a charge of 0 isn't plain r²SCAN's, whose self-interaction tends to spread a carrier. The trapped hole's energy is taken from its orbital, as calculated in the same structure without that carrier.", "At a charge of −1, it has 6 Sr at 2.66 Å, where F had 6 Sr at 2.76 Å. At a charge of 0, with one unpaired electron and 77% of the atoms' spin on one N, it has 6 Sr at 2.60 to 2.68 Å, where F had 6 Sr at 2.76 Å.", "With self-interaction taken out, the study in r²SCAN traps a hole 0.76 eV from the valence-band top, at a charge of 0. Methods can differ by half an eV or more on such a carrier, even on one structure.", "HSE06 often makes so wide a gap too narrow, by a few tenths of an eV or, in the widest, by over 2 eV, so levels may lie further from one edge or both than is given, and one just inside the true gap may be missed.", "Another form of this crystal is 2 meV per atom lower, so this one may be unstable to a distortion that this supercell can't hold."]}, "run_times": {"this_property": ["Our DFT code, r²SCAN single point (16 atoms, 3×3×3 k-mesh): 6 s on 4 vCPUs (AMD EPYC).", "Our DFT code, HSE06 single point with band energies (16 atoms, 3×3×3 k-mesh, bands at 2 k-points): 37 s on 16 vCPUs (AMD EPYC).", "Our DFT code, r²SCAN single point with band energies (16 atoms, 4×4×4 k-mesh, bands at 4 k-points): 9 s on 4 vCPUs (AMD EPYC).", "Our DFT code, r²SCAN DFPT Γ-point phonons, permittivity and Born charges with their ground state (16 atoms, 4×4×4 k-mesh, further k-points of its own for the field's response): 23 s on 16 vCPUs (AMD EPYC).", "pydefect, finite-size charge corrections, 10 runs: 2 to 5 s each on 4 vCPUs (AMD EPYC), summing to 29 s.", "Its runs, timed or not, include those on the perfect crystal, and the semilocal search for the defect's structures."]}}